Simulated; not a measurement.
{"formula": "Zn2GaO2N", "space_group": "Cmc2_1", "property": "point defect", "of": {"defect": "C on O's site"}, "method": {"name": "r²SCAN supercell at one k-point, searched from several starting structures in PBEsol, relaxed in VASP, given its energies by single points in our DFT code, corrected for its size, and set against HSE06's band edges", "program": "VASP 6.6.1 for the supercells' structures, with our DFT code for their energies, our DFT code for the band edges and the permittivity, and pydefect 0.10.1 for the correction", "known_error": "Twenty-four acceptors' levels were 0.26 eV from measured ones on average, and mostly too deep; formation energies were 0.5 eV off for Schottky and Frenkel pairs, nearly all in halides, and a like calculation of neutral oxygen vacancies was 0.8 eV off. All those tests but the oxygen vacancies' had VASP's energies for the supercells, and not our DFT code's. The cells weren't relaxed again in our DFT code, which would usually change the energies only slightly. A capture's relaxation and emission peak are more sensitive to that."}, "notes": ["Charges from +4 to −2 were calculated, in a supercell of 72 atoms whose images lie 9.6 Å apart. There, at one mean-value k-point, away from Γ, VASP relaxed 28 defect structures with PBEsol, and then, with r²SCAN, the best at each charge that the defect held. A relaxation stops, often at its first step in the second functional, once it is predicted to gain under 4 meV more in the first or 8 meV in the second, and that gain is counted. One that runs out of steps may have up to 50 meV left. The size correction (after Kumagai and Oba) uses a static permittivity of 9.2 to 10.6 by axis.", "The remaining notes are on the crystal's structure and ground state.", "The gap of an oxide of Zn, Cd, In or tetravalent Sn in r²SCAN is often half the real one."], "caution": "Some of these results are doubtful; see the notes after them.", "structure": {"cell": {"a": 9.607, "b": 5.59, "c": 5.229}, "sites": [["Zn", "8b", 0.1613, 0.1707, 0], ["Ga", "4a", 0, 0.3443, 0.4941], ["O", "8b", 0.1602, 0.1729, 0.6118], ["N", "4a", 0, 0.3433, 0.1331]], "relaxed_in": "r²SCAN", "starting_structure": "a calculated one from the Alexandria database"}, "values": {"host_band_gap_eV": 2.64, "stable_charges": null, "transition_levels": [{"charges": "+4/+2", "above_valence_band_eV": 0.76, "below_conduction_band_eV": 1.88}, {"charges": "+2/0", "above_valence_band_eV": 1.35, "below_conduction_band_eV": 1.29}, {"charges": "0/-1", "above_valence_band_eV": 1.98, "below_conduction_band_eV": 0.65}], "formation_energy_with_fermi_level_at_valence_band_top_eV": {"+4": 0.08, "+3": 0.85, "+2": 1.59, "+1": 3.08, "0": 4.29, "-1": 6.28, "-2": 9.15}, "formation_energy_with_fermi_level_in_mid_gap_eV": 4.23, "growth_for_these_energies": {"chemical_potentials_from_elements_at_0_K_eV": {"C": 0.0, "O": -3.27}, "in_equilibrium_with": ["the phases into which the crystal would decompose, in its place", "elemental C", "elemental Zn", "solid ZnO from the Materials Project", "solid ZnGaON from our own calculations", "solid ZnGa₂O₄ from the Materials Project"]}, "unpaired_electrons": {"+4": 0, "+2": 0, "0": 2, "-1": 1}}, "ground_state": {"method": "r²SCAN", "program": "our DFT code", "energy_above_hull_meV_per_atom": 18, "magnetic_order": "none"}, "notes_on_the_results": {"notes": ["Aligned by the mean electrostatic potential, HSE06's valence-band top lies 0.74 eV below r²SCAN's, and its conduction-band bottom 0.33 eV above r²SCAN's, whose gap is 1.57 eV with the supercell's settings. Unless it is said below, a deep level stays put while those edges move, so its depth changes by that edge's shift.", "The formation energies and levels are from single points in our DFT code with r²SCAN, at the same k-point, on the structures that VASP relaxed: the perfect cell's and the defect's at charges of +4, +3, +2, +1, 0, −1 and −2, and also as the trapped hole distorts it. The elements' energies are our DFT code's too, as the chemical potentials are. The structures, the spins, the orbitals that decide which states count and the relaxation that follows a capture are VASP's. So are r²SCAN's own gap and band edges above.", "The level (+4/+2) takes more than one electron at once, but there the charge +3 lies 0.01 eV higher, so near that a negative U isn't shown. The level (+2/0) takes more than one electron at once (negative U), and there the charge +1 lies 0.13 eV higher.", "At a charge of −1, with one unpaired electron and 41% of the atoms' spin on one C, it has 1 Ga at 1.93 Å and 3 Zn at 1.95 Å, where O had 1 Ga at 1.91 Å and 3 Zn at 2.02 Å. At a charge of 0, with two unpaired electrons and 42% of the atoms' spin on one C, it has 3 Zn at 1.99 to 2.02 Å and 1 Ga at 1.99 Å, where O had 1 Ga at 1.91 Å and 3 Zn at 2.02 Å. At a charge of +2, it has 1 O at 1.33 Å, 1 N at 1.35 Å and 1 Zn at 1.93 Å, where O had 1 Ga at 1.91 Å and 3 Zn at 2.02 Å (of which 2 Zn are now 3.14 to 3.89 Å away and 1 Ga is now 2.74 Å away), and lies 2.2 Å off the site, and one O atom has moved 1.1 Å towards the defect's site. At a charge of +4, it has 1 O at 1.28 Å, 1 N at 1.36 Å and 1 Ga at 1.96 Å, where O had 1 Ga at 1.91 Å and 3 Zn at 2.02 Å (of which 3 Zn are now 2.78 to 4.27 Å away), and lies 2.1 Å off the site, and one N atom has moved 0.9 Å towards the defect's site.", "By these energies the crystal can't form from N₂ and O₂ at 1000 K and 1 bar (−1.03 eV for N and −1.10 eV for O), so, of the growths that its competing phases allow, the one that needs the least of those gases is taken, whether or not it is the best. These energies put the crystal 18 meV per atom above its competing phases of other formulas, which is within the functional's error, so it is taken as level with them, which narrows the chemical potentials' range or fixes them.", "The size correction reaches 2.8 eV, so the energy at a charge of +4 and +3 is less sure. No charge more positive than +4 was calculated, though it may reach one, so a level may be missing, and the formation energy too high. Each charge's spin was chosen at a k-point that splits degenerate levels, and in PBEsol unless another came close there, so a higher one may be the true one. At a charge of +2 and +4 it has moved so far that it is really an interstitial beside a vacancy. Only the nearest neighbours are listed, so longer bonds may be left out. HSE06 often makes so wide a gap too narrow, by a few tenths of an eV or, in the widest, by over 2 eV, so levels may lie further from one edge or both than is given, and one just inside the true gap may be missed. The edges' error also passes into the formation energies of charged states, and of those with a shallow or localised carrier.", "With two or more holes, this defect may have a lower structure than the search found, since the atoms around it can then bond or move in more ways than were tried. So the values that this is likeliest to change aren't given, and the others are for the structures that were found."]}, "run_times": {"this_property": ["Our DFT code, r²SCAN single point, 10 runs: from 18 s (12 atoms, 72 k-points) to 2.2 min (72 atoms, 1 k-point, spin-polarised) on 4 vCPUs, summing to 10 min.", "Our DFT code, HSE06 single point (12 atoms, 64 k-points): 21 s on 16 vCPUs (AMD EPYC).", "Our DFT code, r²SCAN single point with band energies, 2 runs (12 atoms, 126 k-points): 10 s (bands at 4 k-points) and 12 s (bands at 16 k-points) on 4 vCPUs (Intel Xeon).", "Our DFT code, r²SCAN DFPT Γ-point phonons, permittivity and Born charges with their ground state (12 atoms, 5×5×5 k-mesh, further k-points of its own for the field's response): 4.1 min on 4 vCPUs (Intel Xeon Platinum 8488C).", "pydefect, finite-size charge corrections, 36 runs: 2 to 3 s each on 4 vCPUs, summing to 87 s.", "Its runs, timed or not, include those on the perfect crystal, and any on an element, but not those behind its hull of competing phases."]}}